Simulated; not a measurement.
{"formula": "TmAgSe2", "space_group": "P2_12_12_1", "property": "point defect", "of": {"defect": "interstitial H"}, "method": {"name": "DD-RSH-CAM supercell at one k-point, with the atoms held where r²SCAN left them after a search in PBEsol, and corrected for its size", "program": "VASP 6.6.1, with our DFT code for the band gap and the permittivities, and pydefect 0.10.1 for the correction", "known_error": "Hydrogen's levels were 0.13 eV from measured ones on average in eight semiconductors."}, "notes": ["Charges from +1 to −1 were calculated, in a supercell of 64 atoms whose images lie 10.8 Å apart. There, at one mean-value k-point, away from Γ, VASP relaxed 13 defect structures with PBEsol, and then, with r²SCAN, the best at each charge that the defect held. A relaxation stops, often at its first step in the second functional, once it is predicted to gain under 4 meV more in the first or 8 meV in the second, and that gain is counted. One that runs out of steps may have up to 50 meV left. The size correction (after Kumagai and Oba) uses a static permittivity of 14.7 to 17.6 by axis.", "VASP then ran DD-RSH-CAM on two of the defect's structures and on the perfect cell, with the atoms held. Those are the states that were stable in r²SCAN or might become so, and the hybrid hasn't tested any other charge. The valence-band top is the perfect cell's highest level, moved by r²SCAN's step from its k-point to the true top, and the gap of 2.3 eV is DD-RSH-CAM's by our DFT code. The 4f electrons of Tm are held in the core, so any band edge, level or trapping that they would bring is left out. DD-RSH-CAM's share of exact exchange falls from 100% at short range to 13% at long range, which is the inverse of the crystal's electronic permittivity, and is half way between at 0.4 Å.", "Only its likeliest places were calculated, so a lower one may have been missed. Only the nearest neighbours are listed, so longer bonds may be left out.", "The remaining notes are on the crystal's structure and ground state.", "Tm is calculated as trivalent, with its 4f electrons held in the core, so their moment and levels are left out. Its PAW file is pslibrary's, regenerated with an added f projector that was set by agreement with VASP.", "Tm's empty 4f level may really lie below the conduction band, and narrow the gap.", "r²SCAN puts Cu's and Ag's filled d levels too high, so such a compound's gap is typically 0.6 to 1.1 eV too narrow, and can close."], "structure": {"cell": {"a": 4.169, "b": 6.803, "c": 13.614}, "sites": [["Ag", "4a", 0.0122, 0.208, 0.3761], ["Tm", "4a", 0.2275, 0.7098, 0.3715], ["Se", "4a", 0.2271, 0.585, 0.7258], ["Se", "4a", 0.2324, 0.9846, 0.5276]], "relaxed_in": "r²SCAN", "starting_structure": "a calculated one from the Materials Project"}, "values": {"host_band_gap_eV": 2.29, "stable_charges": [1, -1], "transition_levels": [{"charges": "+1/-1", "above_valence_band_eV": 1.4, "below_conduction_band_eV": 0.89}]}, "ground_state": {"method": "r²SCAN", "program": "our DFT code", "energy_above_hull_meV_per_atom": 5, "magnetic_order_without_4f_moments": "none"}, "notes_on_the_results": {"notes": ["As the Fermi level rises through the gap, the defect's charge goes from +1 to −1. (+1/−1) lies 1.40 eV above the valence-band top and 0.89 eV below the conduction-band bottom. It takes more than one electron at once (negative U), and there the charge 0 lies 0.85 eV higher by a hydrogen-like estimate.", "Counting from the valence-band top, the study from r²SCAN's energies, in HSE06's gap of 2.1 eV, has (+1/−1) at 1.10 eV. That puts (+1/−1) 0.95 eV below HSE06's conduction-band bottom.", "At a charge of +1, it has 1 Se at 1.47 Å, and 2 Ag atoms have moved 1.2 to 1.4 Å away from it. At a charge of −1, it has 3 Tm at 2.13 to 2.22 Å and 1 Se at 2.55 Å.", "The remaining notes are on the crystal's structure and ground state.", "The crystal lies 5 meV per atom above another structure of this formula, one built by analogy with a form of TmAgTe₂, in space group P-42_1m."]}, "run_times": {"this_property": ["Our DFT code, r²SCAN DFPT permittivity and Born charges with their ground state (16 atoms, 48 k-points, 960-point k-mesh for the field's response in a reduced basis): 12 min on 16 vCPUs (Intel Xeon).", "Our DFT code, RPA@r²SCAN dielectric matrix at one q-point with its ground state (16 atoms, 2 k-points, 1,611 empty bands, 150 eV screening cutoff): 63 s on 16 vCPUs (Intel Xeon).", "Our DFT code, DD-RSH-CAM single point (16 atoms, 24 k-points): 4.7 min on 16 vCPUs (Intel Xeon).", "Our DFT code, DD-RSH-CAM's screened stand-in single point with band energies (16 atoms, 24 k-points, bands at 2 k-points): 4.2 min on 16 vCPUs (Intel Xeon).", "Our DFT code, r²SCAN single point (16 atoms, 24 k-points): 23 s on 4 vCPUs (AMD EPYC).", "Our DFT code, HSE06 single point with band energies (16 atoms, 24 k-points, bands at 2 k-points): 3.6 min on 16 vCPUs (AMD EPYC).", "Our DFT code, r²SCAN single point with band energies (16 atoms, 64 k-points, bands at 4 k-points): 29 s on 4 vCPUs (AMD EPYC).", "Our DFT code, r²SCAN DFPT Γ-point phonons, permittivity and Born charges with their ground state (16 atoms, 48 k-points, 960-point k-mesh for the field's response in a reduced basis): 4.7 min on one H100 GPU.", "pydefect, finite-size charge corrections, 15 runs: 2 to 3 s each on 4 vCPUs (AMD EPYC), summing to 33 s.", "Its runs, timed or not, include those on the perfect crystal, and the semilocal search for the defect's structures."]}}